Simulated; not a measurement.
{"formula": "CsRb2KCl4", "space_group": "P2/m", "property": "orbital make-up of the electronic states", "method": {"name": "r²SCAN+rVV10, with Löwdin's projections of the states", "program": "our DFT code", "known_error": "In our tests on 61 crystals, our DFT code and VASP agreed within 0.05 eV on a centre and 1 point on a share nine times in ten, but another choice of orbitals often changes a share by 10 to 60% of itself, and typically moves a centre by 0.1 eV, or by 0.3 for an early metal's d and 0.7 for a metal's p."}, "notes": ["Our DFT code projects the states on free atoms' orbitals, made orthogonal by Löwdin's method, and our own script averages over energy, so counts and shares are approximate.", "A shell's centre is the mean energy of the middle 80% of its filled states, over all its element's atoms, and its marks are the means around their 10% and 90% points. Its count includes its share of the bonds, so a formally empty shell has one too.", "Energies are from the valence-band top, and states are counted down to −17 eV. A shell may have gaps between its marks, so its centre is a mean and needn't be a level. Weight in a distant band can pull a mark far out, and the centre too.", "The shares of the highest filled and the lowest empty state are means over any states that are degenerate with them. Those within 0.3 eV can differ, since a flatter band nearby can outweigh that state.", "The empty d shell of Cs isn't projected on, so the other atoms' shares take in part of that weight.", "These states are calculated without spin–orbit coupling, which would split Cs 5p and Rb 4p.", "The remaining notes are on the crystal's structure and ground state.", "The gap of a halide in r²SCAN+rVV10 is typically 25 to 35% too narrow, by our tests."], "caution": "Some of these results are doubtful; see the notes after them.", "structure": {"cell": {"a": 8.042, "b": 4.643, "c": 8.094, "beta": 109.34}, "sites": [["Cs", "1a", 0, 0, 0], ["Rb", "1e", 0.5, 0.5, 0], ["Rb", "1g", 0.5, 0, 0.5], ["K", "1f", 0, 0.5, 0.5], ["Cl", "2m", 0.247, 0, 0.7363], ["Cl", "2n", 0.2566, 0.5, 0.2663]], "relaxed_in": "r²SCAN+rVV10", "starting_structure": "a calculated one from the Alexandria database"}, "values": {"filled_shells": {"Cs 5p": {"electrons_per_atom": 6.0, "centre_eV": -5.67, "lower_mark_eV": -5.8, "upper_mark_eV": -5.3}, "Rb 4p": {"electrons_per_atom": 6.0, "centre_eV": -8.25, "lower_mark_eV": -8.5, "upper_mark_eV": -8.0}, "K 3p": {"electrons_per_atom": 6.0, "centre_eV": -11.15, "lower_mark_eV": -11.2, "upper_mark_eV": -11.1}, "Cl 3p": {"electrons_per_atom": 5.8, "centre_eV": -0.38, "lower_mark_eV": -0.7, "upper_mark_eV": -0.1}}, "shares_within_0.3_eV_of_the_valence_band_top_percent": {"Cl 3p": 96, "the rest": 4}, "shares_within_0.3_eV_of_the_conduction_band_bottom_percent": {"Cl 3p": 2, "the rest": 98}, "shares_of_the_highest_filled_state_percent": {"Cl 3p": 97, "the rest": 3}, "shares_of_the_lowest_empty_state_percent": {"the rest": 100}}, "ground_state": {"method": "r²SCAN+rVV10", "program": "our DFT code", "energy_above_hull_meV_per_atom": 28, "magnetic_order": "none"}, "notes_on_the_results": {"notes": ["The highest energy at which Cs 5p holds most of the states is −5.51 eV, and the next band begins 4.50 eV above that. The highest energy at which Rb 4p holds most of the states is −7.91 eV, and the next band begins 2.05 eV above that. The highest energy at which K 3p holds most of the states is −11.11 eV, and the next band begins 2.50 eV above that.", "The rest of the states lies in shells that aren't named, such as most elements' outer s, or in no orbital, as between the atoms. At the conduction-band bottom it is so large that the named shells are a poor description. Most metals' empty p shells aren't projected on, so their neighbours' counts and shares take in part of that weight."]}, "run_times": {"this_property": ["Our DFT code, r²SCAN+rVV10 single point with density of states (8 atoms, 96 k-points, 768-point k-mesh for the density of states): 34 s on 16 vCPUs (Intel Xeon)."]}}